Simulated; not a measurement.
{"formula": "MgSeO3·2H2O", "space_group": "P2_1/c", "property": "spin–orbit splittings at the band edges", "method": {"name": "r²SCAN with spin–orbit coupling", "program": "dft", "known_error": "In our tests on 11 semiconductors with no atom heavier than tellurium, r²SCAN's split-off energies were typically 5% under the measured ones (in Carrier and Wei, arXiv:cond-mat/0403409), while its gaps are usually too narrow, and its spin splittings have had only one test against measurement (Sakano et al., arXiv:1205.3005)."}, "notes": ["The bands, and so the gap, were made self-consistent with spin–orbit coupling, with no atom moved.", "The crystal has an inversion, which with time reversal keeps every level twofold, so no band's spins are split.", "Coordinates of k are in the reciprocal axes of the conventional cell.", "The remaining notes are on the crystal's structure and ground state.", "The gap in r²SCAN is typically 20 to 30% too narrow, by our tests."], "values": {"r²SCAN_gap_without_the_coupling_eV": 5.34, "r²SCAN_gap_with_the_coupling_eV": 5.33, "valence_top_at": "Γ", "conduction_bottom_at": "zone-boundary point k = (0.5, 0, 0)", "valence_spin_splitting_meV": 0, "valence_spin_splitting_coefficient_α_eV_Å": 0, "conduction_spin_splitting_meV": 0, "conduction_spin_splitting_coefficient_α_eV_Å": 0}, "structure": {"cell": {"a": 6.476, "b": 8.741, "c": 9.217, "beta": 125.24}, "sites": [["Mg", "4e", 0.1669, 0.1384, 0.0166], ["H", "4e", 0.0764, 0.1291, 0.6416], ["H", "4e", 0.298, 0.0688, 0.6294], ["H", "4e", 0.3137, -0.017, 0.2998], ["H", "4e", 0.435, 0.147, 0.3742], ["Se", "4e", 0.2336, 0.6538, 0.337], ["O", "4e", 0.0908, 0.6715, 0.7632], ["O", "4e", 0.136, 0.5942, 0.4652], ["O", "4e", 0.1607, 0.1422, 0.5818], ["O", "4e", 0.4116, 0.0645, 0.292], ["O", "4e", 0.4622, 0.2014, 0.0044]], "relaxed_in": "r²SCAN", "starting_structure": "a measured one from the Crystallography Open Database"}, "ground_state": {"method": "r²SCAN", "program": "dft", "energy_above_hull_meV_per_atom": 0, "magnetic_order": "none"}, "notes_on_the_results": {"notes": ["Without the coupling, neither edge is a threefold level that lies clear of the other bands, so no split-off energy is given."]}, "run_times": {"this_property": ["r²SCAN+SOC single point with band energies (44 atoms, 24 k-points, with a search for the band edges over many further k-points): 31 s on 16 vCPUs (AMD EPYC)."]}}